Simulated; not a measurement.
{"formula": "Na6AmO6", "space_group": "R-3", "property": "refractive index and optical absorption", "method": {"name": "r²SCAN by independent particles, moved to HSE06's gap, without excitons, local fields, phonons or spin–orbit coupling", "program": "dft", "known_error": "We have no test on magnets, and in our tests on 54 other crystals with direct gaps over 1.2 eV, it missed the refractive index measured below the gap by 3% on average."}, "notes": ["Spin–orbit coupling, which is left out, splits a partly filled f shell, and may change the gap and this spectrum markedly.", "The onsets share the error of HSE06's gap. We have no test on such magnets, and in our tests on four magnetic dioxides of actinides HSE06 missed the measured gap by 0.3 eV on average.", "The remaining notes are on the crystal's structure and ground state.", "Nearly all the compounds of Am from which the hull is built are copies of like elements' compounds, so a missing competing phase is likelier than usual.", "A partly filled 5f shell has several states in r²SCAN, and a calculation can end in one that is up to 0.1 eV per atom above the lowest, with another gap and another ranking of the magnetic orders. In our tests against measurement, r²SCAN bound trivalent americium too weakly, by about 0.8 eV for each Am atom, and tetravalent by 0.4. So it can make americium divalent where it really isn't.", "r²SCAN puts the filled 5f levels of americium too high and the empty ones too low, so the real gap may be much wider than r²SCAN's, as it was by 1.5 to 2 eV in our tests of three dioxides.", "r²SCAN can choose the wrong magnetic order, or give one to a crystal that really has none."], "caution": "Some of these results are doubtful; see the notes after them.", "structure": {"cell": {"a": 9.038, "c": 7.587}, "sites": [["Na", "18f", 0.0447, 0.2609, 0.6696], ["Am", "3a", 0, 0, 0], ["O", "18f", 0.0477, 0.2077, 0.1609]], "relaxed_in": "r²SCAN", "starting_structure": "a guess, made by putting other elements into another crystal's structure, with its cell estimated from like compounds, by learned potentials and a fit to DFT's volumes"}, "values": {"refractive_index_at_long_wavelengths": 1.84, "electronic_permittivity": 3.39, "refractive_index_at_589_nm": 1.93, "refractive_index_at_589_nm_by_polarisation": {"across c": 1.93, "along c": 1.92}, "birefringence_at_long_wavelengths": 0.045, "birefringence_at_589_nm": 0.08, "abbe_number": null, "onset_of_direct_absorption_at_1_per_μm_eV": 2.42, "onset_above_band_gap_eV": 0.04, "onset_of_direct_absorption_at_10_per_μm_eV": 3.25, "direct_absorption_at_589_nm_per_μm": 0, "efficiency_of_an_ideal_solar_cell_0.5_μm_thick_by_direct_absorption_percent": 5.7}, "ground_state": {"method": "r²SCAN", "program": "dft", "energy_above_hull_meV_per_atom": 0, "magnetic_order": "antiferromagnetic", "kind_of_order_is_decided_in_this_method": false}, "notes_on_the_results": {"notes": ["Every transition is moved up by 1.81 eV, which makes the least direct gap 2.41 eV, as in HSE06. The band gap in HSE06 is 2.38 eV, and without phonons nothing is absorbed between the two.", "The transition across r²SCAN's least direct gap is forbidden or nearly so: its Kane energy 2|p|²/m is under 0.01 eV. No transition at that point up to 3.0 eV higher has a mean Kane energy of 1 eV.", "Some polarisation reaches 1 per μm at 2.41 eV, but from 2.58 to 3.12 eV none does, and only at 3.32 eV do they all. In between, the strongest absorption falls back to 0.00 per μm, at 2.73 eV.", "Up to 9 eV, the mean ε₂, smoothed by 0.1 eV, has peaks of 2.1 at 3.4 eV, 1.7 at 5.0 eV, 6.1 at 6.1 eV and 2.2 at 7.6 eV.", "The mean index doesn't rise from 656 nm to 486, where it is 1.90 and 1.83, so it has no Abbe number.", "Sunlight (AM1.5G) offers 7.7 mA/cm² above the band gap of 2.38 eV, of which a film 500 nm thick on a mirror, with no reflection at its front, absorbs 3.0. With only the radiative loss of a perfect absorber with that gap, a film's efficiency would be 5.7%. That is as uncertain as the absorption near the edge.", "The shift exceeds the gap that it corrects, so the strength of the absorption near the edge is uncertain. Where that absorption is strong, the index is uncertain too, even at long wavelengths. In a magnet one shift for all transitions is crude, and those within an ion's own shell, which colour many such crystals, are missing. Its magnetic order, with its orbitals, has less symmetry than the given structure, and so adds to any difference between polarisations. Domains, or warmth, would average that part out. With Am, spin–orbit coupling could lower the edge by anything from almost nothing to about 1.2 eV, and no value from this spectrum is corrected for that. If p, d or f levels of Am form a band edge, spin–orbit coupling mixes them, which can brighten a weak or forbidden transition, though not one that parity forbids, and can shrink the spread between polarisations. r²SCAN misplaces the f levels of Am, so the transitions from or to them are unreliable.", "The order of its spins splits polarisations that the given structure makes alike, so the spread of the onsets is unsure, and the birefringence may owe something to that order.", "A weaker band lies below the main absorption, and the onset at 1 per μm may be either's.", "The remaining notes are on the crystal's structure and ground state.", "The ground state's moments on americium are the spins alone, without the orbital moments that spin–orbit coupling brings. The real moments on americium, and their order, may be quite different, or they may vanish.", "The magnetic order is undecided, since the lowest states are too close to rank with confidence.", "In its magnetic order, a distortion strains the crystal by up to 0.2% and shifts atoms by up to 0.01 Å, which is averaged out in the structure that is given."]}, "run_times": {"this_property": ["HSE06 single point with band energies (26 atoms, 24 k-points, bands at 4 k-points, spin-polarised): 31 min on 16 vCPUs (Intel Xeon).", "PBEsol+U single point, 2 runs (26 atoms, 8 k-points, spin-polarised): 16 s to 4.5 min each on 4 vCPUs (Intel Xeon).", "PBEsol+U search for the lowest filling of the orbitals (26 atoms, 8 k-points, spin-polarised, light settings): 2.2 min on 4 vCPUs (Intel Xeon).", "HSE06 single point (26 atoms, 24 k-points, spin-polarised): 39 min on 16 vCPUs (Intel Xeon).", "r²SCAN single point with independent-particle optics, 2 runs (26 atoms, 120 k-points, spin-polarised): 2.0 min (1 k-point for the optics, 58 empty bands) and 27 min (101 empty bands, k·p interpolation between the k-points) on 16 vCPUs (Intel Xeon).", "Together these used 27 vCPU-hours."]}}